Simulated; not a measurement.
{"formula": "BaAsF5", "space_group": "P-1", "property": "electronic permittivity and Born charges", "method": {"name": "HSE06 perturbation theory, with the ions held, on the structure from r²SCAN", "program": "dft", "known_error": "In our tests of HSE06 on 19 crystals without moments, the electronic permittivity was typically 2% from the measured one, and at worst 35% too low."}, "notes": ["The indices and the reflectance, at normal incidence, hold well below the gap and above the vibrations, and the polarisability is by Clausius and Mossotti's relation. A single permittivity is a mean over directions, and the single index and the reflectance follow from the mean electronic permittivity. The principal indices are listed lowest first, and the birefringence is their spread.", "Tensors have x along a and y in the plane of a and b, and a Born tensor is that of the atom at its site's listed position, with a row for each direction of the field. An element's sites are numbered in the structure's order.", "The structure's stability wasn't tested in HSE06.", "The remaining notes are on the crystal's structure and ground state.", "The gap of a halide in r²SCAN is typically 25 to 35% too narrow, by our tests."], "structure": {"cell": {"a": 4.587, "b": 6.044, "c": 8.267, "alpha": 91.64, "beta": 103.64, "gamma": 90.13}, "sites": [["Ba", "2i", 0.1918, 0.2631, 0.3563], ["As", "2i", 0.323, 0.2186, 0.8441], ["F", "2i", 0.0596, 0.7401, 0.2565], ["F", "2i", 0.221, 0.956, 0.912], ["F", "2i", 0.2481, 0.3443, 0.0348], ["F", "2i", 0.3043, 0.5229, 0.6239], ["F", "2i", 0.3115, 0.0141, 0.6251]], "relaxed_in": "r²SCAN", "starting_structure": "a guess, made by putting other elements into another crystal's structure, and relaxing or resizing it with learned potentials"}, "values": {"electronic_permittivity": 2.4, "refractive_index": 1.55, "principal_refractive_indices": [1.511, 1.548, 1.587], "birefringence": 0.076, "reflectance_below_the_gap": 0.046, "electronic_polarisability_Å3_per_formula_unit": 8.45, "electronic_permittivity_tensor": [[2.29, -0.03, -0.03], [-0.03, 2.4, 0.03], [-0.03, 0.03, 2.51]], "born_charges_e": [{"site": "Ba", "mean": 2.69, "tensor": [[2.76, 0.04, -0.01], [0.05, 2.59, 0.14], [-0.04, 0.03, 2.72]]}, {"site": "As", "mean": 3.3, "tensor": [[2.68, -0.12, -0.27], [-0.1, 3.2, 0.2], [-0.36, 0.29, 4.01]]}, {"site": "F1", "mean": -1.02, "tensor": [[-1.52, 0.11, -0.35], [0.27, -0.73, 0.15], [-0.52, 0.09, -0.81]]}, {"site": "F2", "mean": -1.07, "tensor": [[-0.72, -0.2, -0.11], [-0.49, -1.57, 0.32], [0.03, 0.41, -0.91]]}, {"site": "F3", "mean": -1.16, "tensor": [[-0.8, 0.09, 0.49], [0.25, -0.77, -0.57], [0.74, -0.43, -1.89]]}, {"site": "F4", "mean": -1.38, "tensor": [[-1.39, -0.06, 0.05], [-0.07, -1.43, 0.1], [0.03, 0.03, -1.32]]}, {"site": "F5", "mean": -1.36, "tensor": [[-1.0, 0.15, 0.21], [0.09, -1.29, -0.35], [0.13, -0.41, -1.78]]}]}, "ground_state": {"method": "r²SCAN", "program": "dft", "energy_above_hull_meV_per_atom": 0, "magnetic_order": "none"}, "run_times": {"this_property": ["HSE06 single point (14 atoms, 12 k-points): 8 s on 16 vCPUs (Intel Xeon).", "HSE06 DFPT permittivity and Born charges with their ground state (14 atoms, 12 k-points, further k-points of its own for the field's response): 51 s on 16 vCPUs (Intel Xeon).", "Together these used 16 vCPU-minutes."]}}